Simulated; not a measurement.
{"formula": "NaGeSbO5", "space_group": "C2/c", "property": "infrared spectrum", "method": {"name": "r²SCAN, from the harmonic vibrations at Γ and the Born charges", "program": "dft", "known_error": "In our tests of r²SCAN on 200 measured infrared and Raman lines of 41 crystals, half of the frequencies were within 1.6% and nine in ten within 7%, soft ones worst, but no intensity was compared with a measurement."}, "notes": ["By symmetry, the optical modes are 9Ag + 12Bg, seen in Raman spectra alone; and 11Au + 13Bu, seen in infrared spectra alone.", "Only a few kinds of bond are examined in naming a mode's motion, so it may also stretch others.", "The lines are at their harmonic, transverse frequencies. Stability away from Γ wasn't calculated. Intensities are areas, averaged over directions and for a mole of the formula as it's written. A relative one has the largest as 100, and is null where symmetry forbids the line. Brackets give the direction of the field that is absorbed. Only the main shares of the kinetic energy are given.", "The values leave out spin–orbit coupling.", "The remaining notes are on the crystal's structure and ground state.", "The gap in r²SCAN is typically 20 to 30% too narrow, by our tests."], "caution": "Some of these results are doubtful; see the notes after them.", "values": {"infrared_active_lines": 24, "strongest_line_cm-1": 765, "its_intensity_km_per_mol": 888, "total_intensity_km_per_mol": 5046, "highest_polar_longitudinal_frequency_cm-1": 890, "lines": [{"frequency_cm-1": 77, "symmetry": "Bg", "relative_intensity": null, "raman_active": true, "kinetic_energy": "O 53%, Na 36%"}, {"frequency_cm-1": 85, "symmetry": "Bu (⊥ b)", "relative_intensity": 6, "raman_active": false, "kinetic_energy": "Na 89%"}, {"frequency_cm-1": 93, "symmetry": "Bg", "relative_intensity": null, "raman_active": true, "kinetic_energy": "Na 65%, O 21%"}, {"frequency_cm-1": 135, "symmetry": "Bu (⊥ b)", "relative_intensity": 0, "raman_active": false, "kinetic_energy": "Sb 54%, O 33%"}, {"frequency_cm-1": 142, "symmetry": "Ag", "relative_intensity": null, "raman_active": true, "kinetic_energy": "O 58%, Ge 32%"}, {"frequency_cm-1": 143, "symmetry": "Bg", "relative_intensity": null, "raman_active": true, "kinetic_energy": "O 72%, Ge 24%"}, {"frequency_cm-1": 144, "symmetry": "Au (∥ b)", "relative_intensity": 0, "raman_active": false, "kinetic_energy": "Sb 55%, O 36%"}, {"frequency_cm-1": 185, "symmetry": "Bu (⊥ b)", "relative_intensity": 3, "raman_active": false, "kinetic_energy": "Na 45%, Ge 21%, Sb 20%"}, {"frequency_cm-1": 194, "symmetry": "Bg", "relative_intensity": null, "raman_active": true, "kinetic_energy": "Na 45%, O 29%, Ge 26%"}, {"frequency_cm-1": 209, "symmetry": "Bu (⊥ b)", "relative_intensity": 5, "raman_active": false, "kinetic_energy": "O 41%, Na 34%"}, {"frequency_cm-1": 218, "symmetry": "Bg", "relative_intensity": null, "raman_active": true, "kinetic_energy": "Na 47%, Ge 35%, O 18%"}, {"frequency_cm-1": 228, "symmetry": "Bu (⊥ b)", "relative_intensity": 22, "raman_active": false, "kinetic_energy": "O 59%, Sb 26%"}, {"frequency_cm-1": 228, "symmetry": "Au (∥ b)", "relative_intensity": 0, "raman_active": false, "kinetic_energy": "Na 38%, Sb 28%, O 26%"}, {"frequency_cm-1": 238, "symmetry": "Ag", "relative_intensity": null, "raman_active": true, "kinetic_energy": "Na 54%, O 29%, Ge 17%"}, {"frequency_cm-1": 243, "symmetry": "Au (∥ b)", "relative_intensity": 24, "raman_active": false, "kinetic_energy": "O 76%, Sb 18%"}, {"frequency_cm-1": 253, "symmetry": "Bu (⊥ b)", "relative_intensity": 17, "raman_active": false, "kinetic_energy": "O 60%, Ge 27%"}, {"frequency_cm-1": 255, "symmetry": "Ag", "relative_intensity": null, "raman_active": true, "kinetic_energy": "O 55%, Na 32%"}, {"frequency_cm-1": 273, "symmetry": "Au (∥ b)", "relative_intensity": 3, "raman_active": false, "kinetic_energy": "Na 44%, Sb 29%, O 23%"}, {"frequency_cm-1": 279, "symmetry": "Bu (⊥ b)", "relative_intensity": 3, "raman_active": false, "kinetic_energy": "O 70%, Sb 16%"}, {"frequency_cm-1": 291, "symmetry": "Bg", "relative_intensity": null, "raman_active": true, "kinetic_energy": "O 68%, Ge 31%"}, {"frequency_cm-1": 298, "symmetry": "Au (∥ b)", "relative_intensity": 7, "raman_active": false, "kinetic_energy": "Sb 42%, O 36%, Ge 21%"}, {"frequency_cm-1": 302, "symmetry": "Bu (⊥ b)", "relative_intensity": 49, "raman_active": false, "kinetic_energy": "O 61%, Sb 32%"}, {"frequency_cm-1": 309, "symmetry": "Ag", "relative_intensity": null, "raman_active": true, "kinetic_energy": "O 97%"}, {"frequency_cm-1": 337, "symmetry": "Bg", "relative_intensity": null, "raman_active": true, "kinetic_energy": "O 91%"}, {"frequency_cm-1": 357, "symmetry": "Au (∥ b)", "relative_intensity": 11, "raman_active": false, "kinetic_energy": "O 72%, Sb 24%"}, {"frequency_cm-1": 423, "symmetry": "Bu (⊥ b)", "relative_intensity": 20, "raman_active": false, "kinetic_energy": "O 65%, Sb 18%, Ge 17%"}, {"frequency_cm-1": 427, "symmetry": "Ag", "relative_intensity": null, "raman_active": true, "kinetic_energy": "O 78%, Ge 19%"}, {"frequency_cm-1": 435, "symmetry": "Bg", "relative_intensity": null, "raman_active": true, "kinetic_energy": "O 81%, Ge 18%"}, {"frequency_cm-1": 443, "symmetry": "Ag", "relative_intensity": null, "raman_active": true, "kinetic_energy": "O 96%"}, {"frequency_cm-1": 450, "symmetry": "Au (∥ b)", "relative_intensity": 2, "raman_active": false, "kinetic_energy": "O 63%, Sb 20%, Ge 16%"}, {"frequency_cm-1": 473, "symmetry": "Au (∥ b)", "relative_intensity": 42, "raman_active": false, "kinetic_energy": "O 68%, Sb 31%"}, {"frequency_cm-1": 503, "symmetry": "Ag", "relative_intensity": null, "raman_active": true, "kinetic_energy": "O 99%"}, {"frequency_cm-1": 510, "symmetry": "Bg", "relative_intensity": null, "raman_active": true, "kinetic_energy": "O 89%"}, {"frequency_cm-1": 513, "symmetry": "Bu (⊥ b)", "relative_intensity": 30, "raman_active": false, "kinetic_energy": "O 68%, Ge 17%"}, {"frequency_cm-1": 513, "symmetry": "Au (∥ b)", "relative_intensity": 1, "raman_active": false, "kinetic_energy": "O 88%"}, {"frequency_cm-1": 685, "symmetry": "Bg", "relative_intensity": null, "raman_active": true, "kinetic_energy": "O 94%"}, {"frequency_cm-1": 728, "symmetry": "Bg", "relative_intensity": null, "raman_active": true, "kinetic_energy": "O 89%", "motion": "stretches Ge–O"}, {"frequency_cm-1": 737, "symmetry": "Bu (⊥ b)", "relative_intensity": 96, "raman_active": false, "kinetic_energy": "O 89%", "motion": "stretches Ge–O"}, {"frequency_cm-1": 742, "symmetry": "Ag", "relative_intensity": null, "raman_active": true, "kinetic_energy": "O 88%", "motion": "stretches Ge–O"}, {"frequency_cm-1": 759, "symmetry": "Au (∥ b)", "relative_intensity": 100, "raman_active": false, "kinetic_energy": "O 88%", "motion": "stretches Ge–O"}, {"frequency_cm-1": 765, "symmetry": "Bu (⊥ b)", "relative_intensity": 100, "raman_active": false, "kinetic_energy": "O 91%", "motion": "stretches Ge–O"}, {"frequency_cm-1": 807, "symmetry": "Bu (⊥ b)", "relative_intensity": 24, "raman_active": false, "kinetic_energy": "O 91%", "motion": "stretches Ge–O"}, {"frequency_cm-1": 861, "symmetry": "Au (∥ b)", "relative_intensity": 2, "raman_active": false, "kinetic_energy": "O 97%", "motion": "stretches Ge–O"}, {"frequency_cm-1": 864, "symmetry": "Ag", "relative_intensity": null, "raman_active": true, "kinetic_energy": "O 100%", "motion": "stretches Ge–O"}, {"frequency_cm-1": 884, "symmetry": "Bg", "relative_intensity": null, "raman_active": true, "kinetic_energy": "O 93%", "motion": "stretches Ge–O"}]}, "structure": {"cell": {"a": 6.742, "b": 8.904, "c": 7.248, "beta": 114.75}, "sites": [["Na", "4e", 0, 0.3331, 0.25], ["Ge", "4e", 0, 0.686, 0.25], ["Sb", "4a", 0, 0, 0], ["O", "4e", 0, 0.0785, 0.25], ["O", "8f", 0.1097, 0.2023, 0.6161], ["O", "8f", 0.192, 0.4368, 0.9213]], "relaxed_in": "r²SCAN", "starting_structure": "a measured one from the Crystallography Open Database"}, "ground_state": {"method": "r²SCAN", "program": "dft", "energy_above_hull_meV_per_atom": 0, "magnetic_order": "none"}, "notes_on_the_results": {"notes": ["The second strongest line, at 759 cm⁻¹, is 100% as strong as the strongest, so a small error could make them change places.", "The Born charges, as means over directions and each element's atoms, are 1.14 for Na, 3.38 for Ge, 4.89 for Sb and −1.88 for O. A line's dipole needn't follow from the mean Born charges, since their principal values run from −3.17 to −1.26 for O.", "The remaining notes are on the crystal's structure and ground state.", "Learned potentials relaxed some other structures of this formula and put them higher, and DFT didn't calculate them, so one may still be lower."]}, "run_times": {"this_property": ["r²SCAN DFPT Γ-point phonons, permittivity and Born charges with their ground state (16 atoms, 48 k-points, further k-points of its own for the field's response): 2.0 min on 4 vCPUs (Intel Xeon 6975P-C)."]}}